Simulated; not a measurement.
{"formula": "Y2(CO3)3", "space_group": "I2_13", "property": "relaxed structure and formation energy", "method": {"name": "r²SCAN", "program": "dft", "known_error": "On oxides and halides in our tests, it missed measured formation enthalpies by 0.07 eV per atom and volumes by 1% on average. Its competing phases and elements may have used any of our builds. Put on one zero, their energies agreed within 0.13 meV per atom in nine of ten, but about one magnetic run in fifty ended in another state."}, "notes": ["A learned potential took the relaxation's first steps, and DFT finished it. No distortion of lower symmetry was looked for, except any that an order of spins or orbitals brings, so the crystal may be unstable against one.", "The hull is built from a list of measured and predicted phases of these elements, in the same method. Most of those were relaxed by a learned potential and then loosely by DFT, which in a few left the potential's cell as it was.", "In our tests the cohesive energies of 22 transition metals missed by 0.4 eV per atom on average, and a compound carries its elements' errors in proportion.", "A label such as O1 counts that element's sites, in the structure's order.", "The formation energy is relative to hcp Y (ferromagnetic in r²SCAN, unlike the real metal; the moments lower that metal by about 40 meV per Y atom), graphite and O₂ molecules.", "Our list of phases has no other structure of this formula, so none was compared.", "The gap in r²SCAN is typically 20 to 30% too narrow, by our tests."], "values": {"formation_energy_eV_per_atom": -2.433, "energy_above_hull_meV_per_atom": 0, "cohesive_energy_eV_per_atom": 6.48, "band_gap_eV": 6.45, "gap_is_direct": false, "least_direct_gap_eV": 6.52, "density_g_per_cm3": 3.13, "volume_Å3_per_atom": 13.55, "magnetic_order": "none", "dimensions_of_bonding": 3, "is_polar": false, "nearest_neighbours_Å": {"C–O": 1.28, "Y–O": 2.35}, "neighbours": {"Y": "9 O (3 at 2.35, 3 at 2.40 and 3 at 2.55 Å)", "C": "3 O at 1.28 Å", "O1": "1 C at 1.28 Å and 2 Y at 2.55 Å", "O2": "1 C at 1.28 Å and 2 Y at 2.35 and 2.40 Å"}, "shortest_distances_of_other_pairs_Å": {"Y–C": 2.83}, "lowest_mixture_of_other_formulas": [{"formula": "Y2O2(CO3)", "space_group": "C2/c", "share_of_atoms": 0.571, "formation_energy_eV_per_atom": -3.09, "structure_is_by_analogy": true}, {"formula": "CO2", "space_group": "Pa-3", "share_of_atoms": 0.429, "formation_energy_eV_per_atom": -1.365, "structure_is_from": "the Materials Project"}], "energy_above_that_mixture_meV_per_atom": -82}, "structure": {"cell": {"a": 9.12}, "sites": [["Y", "8a", 0.0281, 0.0281, 0.0281], ["C", "12b", 0.3371, 0, 0.25], ["O", "12b", 0.4778, 0, 0.25], ["O", "24c", 0.0032, 0.3723, 0.2694]], "relaxed_in": "r²SCAN", "before_relaxation": {"source": "a guess, made by putting other elements into another crystal's structure, and relaxing or resizing it with learned potentials", "space_group": "I2_13", "cell": {"a": 9.126}, "sites": [["Y", "8a", 0.0279, 0.0279, 0.0279], ["C", "12b", 0.3372, 0, 0.25], ["O", "12b", 0.4777, 0, 0.25], ["O", "24c", 0.0009, 0.3722, 0.2694]]}}, "notes_on_the_results": {"notes": ["Through its 9 O, Y shares edges with 3 Y and 3 C, and corners with 3 Y and 3 C. Through its 3 O, C shares edges with 2 Y, and corners with 2 Y.", "The relaxed crystal is itself among the listed phases, one built by analogy.", "No moments survive from a start with parallel spins.", "The band gap is indirect, from H to a point near k = (0.17, 0.06, 0.11). The least direct gap lies at a point near k = (0.56, 0, 0). Here k is in the reciprocal axes of the conventional cell."]}, "run_times": {"relaxation_and_ground_state": ["The learned potential PET-MAD, first guess at the structure, which DFT may not use (28 atoms): 16 s on 4 vCPUs (AMD EPYC).", "r²SCAN single point, 2 runs (28 atoms): 20 s (3×3×3 k-mesh, spin-polarised) and 20 s (5×5×5 k-mesh) on 4 vCPUs (AMD EPYC).", "r²SCAN relaxation (28 atoms, 3×3×3 k-mesh, 6 steps): 22 s on 4 vCPUs (AMD EPYC).", "r²SCAN single point with band energies, 2 runs (28 atoms, 3×3×3 k-mesh): 9 s (bands at 23 k-points) and 12 s (bands at 26 k-points) on 16 vCPUs (AMD EPYC).", "Together these used 11 vCPU-minutes."]}}